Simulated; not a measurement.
{"material": "amorphous Be₀.₆Hf₀.₄O₁.₄ on GaN", "family": "amorphous insulators on GaN and silicon carbide", "design": {"channel": "GaN", "host": "Be", "guest": "Hf", "share": 0.4, "nitrogen": 0}, "what": "one periodic stack of amorphous Be₀.₆Hf₀.₄O₁.₄ and GaN(0001), with two interfaces", "formula": "Be32Ga120Hf21H18N120O83", "method": "Quenched from the melt with the learned potential PET-MAD, and partly relaxed in r²SCAN with the channel's inner planes held. The barriers use this stack's line-up, HSE06 edges for the channel, and dielectric-dependent PBE0 edges for the vibrating glass. The channel is two mirrored halves, whose backs are capped with hydrogen and face each other across a gap.", "check_against_measurements": {"summary": "Barriers for holes were compared with 18 photoemission values from three groups, mostly of simple oxides on GaN. A change of insulator within one group's values was 0.63 eV off, against 1.03 eV for predicting no change, but among the metal oxides alone it was hardly better than predicting no change. Barriers for electrons failed the same check (1.6 eV off, no better than no change), and oxynitrides, the interface's own dipole and the other properties are unchecked.", "properties": {"barrier for holes": {"bar": "missed, with an error in a change of 0.63 eV, where 0.5 was allowed and predicting no change gives 1.03", "least_change_taken_as_resolved": "0.65 eV"}}, "failed": {"barrier for electrons": "an error in a change of 1.63 eV, against a bar of 0.50 and 1.60 for predicting no change"}}, "known_limit": "Against 12 measured cases on GaN and SiC, ten of this method's conduction edges were within about 0.8 eV, as often high as low. MgO's was about 3 eV too low, and that of an oxide of Al and Ti 1.5 eV too high. So a change in the barrier for electrons between insulators was no better than predicting none.", "caveats": ["By our own rule, a cell is partly crystallised if its cations' strongest Bragg peak is over half a perfect crystal's. Glassy ones have 0.15 to 0.4 of it, and some lie between.", "The hybrid's gaps of these glasses can miss those of real films by about 2 eV either way. Silica's is 9.9 eV against a measured 8.9 (Afanas'ev and Stesmans, 2000), and MgO's barriers on GaN are 2.3 eV for holes and 0.1 for electrons, against a measured 1.2 and 2.8 (Supardan and colleagues, 2019)."], "quench_ps": 13.8, "partly_crystallised": false, "strongest_bragg_peak_of_the_cations": 0.16, "barriers_ev": {"electrons": 2.348, "holes": 1.452}, "r2scan_gap_at_one_k_point_ev": 2.234, "largest_force_left_ev_angstrom": 0.07, "structure_from_learned_potential": {"lattice_angstrom": [[9.567, 5.524, 0.0], [-9.567, 5.524, 0.0], [0.0, 0.0, 44.195]], "sites_fractional": [["Ga", 0.0065, 0.5071, 0.636], ["Ga", 0.1814, 0.8502, 0.6396], ["Ga", 0.0097, 0.0118, 0.636], ["Ga", 0.1688, 0.3371, 0.6312], ["Ga", 0.3309, 0.6704, 0.6387], ["Ga", 0.3408, 0.1677, 0.6362], ["Ga", 0.5055, 0.5025, 0.6341], ["Ga", 0.6664, 0.8305, 0.6328], ["Ga", 0.5126, 0.0029, 0.6331], ["Ga", 0.6706, 0.3393, 0.6356], ["Ga", 0.8378, 0.6735, 0.6351], ["Ga", 0.837, 0.1736, 0.6313], ["N", 0.1689, 0.6724, 0.6217], ["N", 0.3456, 0.0048, 0.6201], ["N", 0.1749, 0.1712, 0.6202], ["N", 0.3388, 0.5072, 0.6211], ["N", 0.4991, 0.8296, 0.6207], ["N", 0.5057, 0.3387, 0.6193], ["N", 0.6722, 0.6688, 0.6196], ["N", 0.8356, 0.0017, 0.6206], ["N", 0.6709, 0.1746, 0.6194], ["N", 0.8396, 0.5069, 0.6214], ["N", 0.0065, 0.8406, 0.6226], ["N", 0.0039, 0.3423, 0.6187], ["Ga", 0.1673, 0.6677, 0.5774], ["Ga", 0.3341, 0.0001, 0.5766], ["Ga", 0.1683, 0.1665, 0.576], ["Ga", 0.335, 0.5023, 0.5765], ["Ga", 0.4984, 0.8318, 0.5762], ["Ga", 0.5005, 0.3336, 0.5761], ["Ga", 0.6674, 0.6662, 0.5756], ["Ga", 0.834, 0.9998, 0.576], ["Ga", 0.6663, 0.1681, 0.5756], ["Ga", 0.8343, 0.5008, 0.5767], ["Ga", 0.0019, 0.8344, 0.5774], ["Ga", 0.0006, 0.3356, 0.5752], ["N", 0.0, 0.5, 0.5616], ["N", 0.1667, 0.8333, 0.5616], ["N", 0.0, 0.0, 0.5616], ["N", 0.1667, 0.3333, 0.5616], ["N", 0.3333, 0.6667, 0.5616], ["N", 0.3333, 0.1667, 0.5616], ["N", 0.5, 0.5, 0.5616], ["N", 0.6667, 0.8333, 0.5616], ["N", 0.5, 0.0, 0.5616], ["N", 0.6667, 0.3333, 0.5616], ["N", 0.8333, 0.6667, 0.5616], ["N", 0.8333, 0.1667, 0.5616], ["Ga", 0.0, 0.5, 0.5173], ["Ga", 0.1667, 0.8333, 0.5173], ["Ga", 0.0, 0.0, 0.5173], ["Ga", 0.1667, 0.3333, 0.5173], ["Ga", 0.3333, 0.6667, 0.5173], ["Ga", 0.3333, 0.1667, 0.5173], ["Ga", 0.5, 0.5, 0.5173], ["Ga", 0.6667, 0.8333, 0.5173], ["Ga", 0.5, 0.0, 0.5173], ["Ga", 0.6667, 0.3333, 0.5173], ["Ga", 0.8333, 0.6667, 0.5173], ["Ga", 0.8333, 0.1667, 0.5173], ["N", 0.1667, 0.6667, 0.5028], ["N", 0.3333, 1.0, 0.5028], ["N", 0.1667, 0.1667, 0.5028], ["N", 0.3333, 0.5, 0.5028], ["N", 0.5, 0.8333, 0.5028], ["N", 0.5, 0.3333, 0.5028], ["N", 0.6667, 0.6667, 0.5028], ["N", 0.8333, 1.0, 0.5028], ["N", 0.6667, 0.1667, 0.5028], ["N", 0.8333, 0.5, 0.5028], ["N", 0.0, 0.8333, 0.5028], ["N", 1.0, 0.3333, 0.5028], ["Ga", 0.1667, 0.6667, 0.4586], ["Ga", 0.3333, 1.0, 0.4586], ["Ga", 0.1667, 0.1667, 0.4586], ["Ga", 0.3333, 0.5, 0.4586], ["Ga", 0.5, 0.8333, 0.4586], ["Ga", 0.5, 0.3333, 0.4586], ["Ga", 0.6667, 0.6667, 0.4586], ["Ga", 0.8333, 1.0, 0.4586], ["Ga", 0.6667, 0.1667, 0.4586], ["Ga", 0.8333, 0.5, 0.4586], ["Ga", 0.0, 0.8333, 0.4586], ["Ga", 1.0, 0.3333, 0.4586], ["N", 0.0, 0.5, 0.4441], ["N", 0.1667, 0.8333, 0.4441], ["N", 0.0, 0.0, 0.4441], ["N", 0.1667, 0.3333, 0.4441], ["N", 0.3333, 0.6667, 0.4441], ["N", 0.3333, 0.1667, 0.4441], ["N", 0.5, 0.5, 0.4441], ["N", 0.6667, 0.8333, 0.4441], ["N", 0.5, 0.0, 0.4441], ["N", 0.6667, 0.3333, 0.4441], ["N", 0.8333, 0.6667, 0.4441], ["N", 0.8333, 0.1667, 0.4441], ["Ga", 0.0, 0.5, 0.3998], ["Ga", 0.1667, 0.8333, 0.3998], ["Ga", 0.0, 0.0, 0.3998], ["Ga", 0.1667, 0.3333, 0.3998], ["Ga", 0.3333, 0.6667, 0.3998], ["Ga", 0.3333, 0.1667, 0.3998], ["Ga", 0.5, 0.5, 0.3998], ["Ga", 0.6667, 0.8333, 0.3998], ["Ga", 0.5, 0.0, 0.3998], ["Ga", 0.6667, 0.3333, 0.3998], ["Ga", 0.8333, 0.6667, 0.3998], ["Ga", 0.8333, 0.1667, 0.3998], ["N", 0.1667, 0.6667, 0.3853], ["N", 0.3333, 1.0, 0.3853], ["N", 0.1667, 0.1667, 0.3853], ["N", 0.3333, 0.5, 0.3853], ["N", 0.5, 0.8333, 0.3853], ["N", 0.5, 0.3333, 0.3853], ["N", 0.6667, 0.6667, 0.3853], ["N", 0.8333, 1.0, 0.3853], ["N", 0.6667, 0.1667, 0.3853], ["N", 0.8333, 0.5, 0.3853], ["N", 0.0, 0.8333, 0.3853], ["N", 1.0, 0.3333, 0.3853], ["H", 0.3333, 1.0, 0.3622], ["H", 0.1667, 0.1667, 0.3622], ["H", 0.3333, 0.5, 0.3622], ["H", 0.5, 0.8333, 0.3622], ["H", 0.6667, 0.6667, 0.3622], ["H", 0.6667, 0.1667, 0.3622], ["H", 0.8333, 0.5, 0.3622], ["H", 0.0, 0.8333, 0.3622], ["H", 1.0, 0.3333, 0.3622], ["Ga", 0.0017, 0.5091, 0.0017], ["Ga", 0.167, 0.8411, 0.9993], ["Ga", 0.9978, 0.9989, 0.001], ["Ga", 0.1662, 0.3328, 0.001], ["Ga", 0.3283, 0.6595, 0.002], ["Ga", 0.334, 0.1653, 0.0053], ["Ga", 0.501, 0.4973, 0.004], ["Ga", 0.6538, 0.8194, 0.9977], ["Ga", 0.4952, 0.9908, 0.9978], ["Ga", 0.6687, 0.333, 0.0004], ["Ga", 0.8361, 0.6714, 0.9989], ["Ga", 0.8358, 0.1699, 0.9978], ["N", 0.1703, 0.6754, 0.0148], ["N", 0.3364, 0.998, 0.0153], ["N", 0.1631, 0.1662, 0.0159], ["N", 0.3306, 0.4965, 0.0161], ["N", 0.4962, 0.8271, 0.0145], ["N", 0.5032, 0.332, 0.0162], ["N", 0.6682, 0.6666, 0.0149], ["N", 0.8248, 0.9945, 0.0116], ["N", 0.6641, 0.1594, 0.0127], ["N", 0.832, 0.5044, 0.0152], ["N", 0.0018, 0.8358, 0.0149], ["N", 0.0004, 0.3369, 0.0144], ["Ga", 0.1674, 0.6684, 0.059], ["Ga", 0.334, 0.9983, 0.0591], ["Ga", 0.1655, 0.1667, 0.0596], ["Ga", 0.3324, 0.4993, 0.0598], ["Ga", 0.5002, 0.833, 0.0585], ["Ga", 0.5015, 0.3335, 0.0599], ["Ga", 0.6682, 0.668, 0.0589], ["Ga", 0.8314, 0.9991, 0.0575], ["Ga", 0.6661, 0.1649, 0.0578], ["Ga", 0.8329, 0.501, 0.0588], ["Ga", 0.0005, 0.8333, 0.0588], ["Ga", 0.9997, 0.3335, 0.0586], ["N", 0.0, 0.5, 0.0732], ["N", 0.1667, 0.8333, 0.0732], ["N", 0.0, 0.0, 0.0732], ["N", 0.1667, 0.3333, 0.0732], ["N", 0.3333, 0.6667, 0.0732], ["N", 0.3333, 0.1667, 0.0732], ["N", 0.5, 0.5, 0.0732], ["N", 0.6667, 0.8333, 0.0732], ["N", 0.5, 0.0, 0.0732], ["N", 0.6667, 0.3333, 0.0732], ["N", 0.8333, 0.6667, 0.0732], ["N", 0.8333, 0.1667, 0.0732], ["Ga", 0.0, 0.5, 0.1175], ["Ga", 0.1667, 0.8333, 0.1175], ["Ga", 0.0, 0.0, 0.1175], ["Ga", 0.1667, 0.3333, 0.1175], ["Ga", 0.3333, 0.6667, 0.1175], ["Ga", 0.3333, 0.1667, 0.1175], ["Ga", 0.5, 0.5, 0.1175], ["Ga", 0.6667, 0.8333, 0.1175], ["Ga", 0.5, 0.0, 0.1175], ["Ga", 0.6667, 0.3333, 0.1175], ["Ga", 0.8333, 0.6667, 0.1175], ["Ga", 0.8333, 0.1667, 0.1175], ["N", 0.1667, 0.6667, 0.132], ["N", 0.3333, 1.0, 0.132], ["N", 0.1667, 0.1667, 0.132], ["N", 0.3333, 0.5, 0.132], ["N", 0.5, 0.8333, 0.132], ["N", 0.5, 0.3333, 0.132], ["N", 0.6667, 0.6667, 0.132], ["N", 0.8333, 1.0, 0.132], ["N", 0.6667, 0.1667, 0.132], ["N", 0.8333, 0.5, 0.132], ["N", 0.0, 0.8333, 0.132], ["N", 1.0, 0.3333, 0.132], ["Ga", 0.1667, 0.6667, 0.1763], ["Ga", 0.3333, 1.0, 0.1763], ["Ga", 0.1667, 0.1667, 0.1763], ["Ga", 0.3333, 0.5, 0.1763], ["Ga", 0.5, 0.8333, 0.1763], ["Ga", 0.5, 0.3333, 0.1763], ["Ga", 0.6667, 0.6667, 0.1763], ["Ga", 0.8333, 1.0, 0.1763], ["Ga", 0.6667, 0.1667, 0.1763], ["Ga", 0.8333, 0.5, 0.1763], ["Ga", 0.0, 0.8333, 0.1763], ["Ga", 1.0, 0.3333, 0.1763], ["N", 0.0, 0.5, 0.1908], ["N", 0.1667, 0.8333, 0.1908], ["N", 0.0, 0.0, 0.1908], ["N", 0.1667, 0.3333, 0.1908], ["N", 0.3333, 0.6667, 0.1908], ["N", 0.3333, 0.1667, 0.1908], ["N", 0.5, 0.5, 0.1908], ["N", 0.6667, 0.8333, 0.1908], ["N", 0.5, 0.0, 0.1908], ["N", 0.6667, 0.3333, 0.1908], ["N", 0.8333, 0.6667, 0.1908], ["N", 0.8333, 0.1667, 0.1908], ["Ga", 0.0, 0.5, 0.2351], ["Ga", 0.1667, 0.8333, 0.2351], ["Ga", 0.0, 0.0, 0.2351], ["Ga", 0.1667, 0.3333, 0.2351], ["Ga", 0.3333, 0.6667, 0.2351], ["Ga", 0.3333, 0.1667, 0.2351], ["Ga", 0.5, 0.5, 0.2351], ["Ga", 0.6667, 0.8333, 0.2351], ["Ga", 0.5, 0.0, 0.2351], ["Ga", 0.6667, 0.3333, 0.2351], ["Ga", 0.8333, 0.6667, 0.2351], ["Ga", 0.8333, 0.1667, 0.2351], ["N", 0.1667, 0.6667, 0.2496], ["N", 0.3333, 1.0, 0.2496], ["N", 0.1667, 0.1667, 0.2496], ["N", 0.3333, 0.5, 0.2496], ["N", 0.5, 0.8333, 0.2496], ["N", 0.5, 0.3333, 0.2496], ["N", 0.6667, 0.6667, 0.2496], ["N", 0.8333, 1.0, 0.2496], ["N", 0.6667, 0.1667, 0.2496], ["N", 0.8333, 0.5, 0.2496], ["N", 0.0, 0.8333, 0.2496], ["N", 1.0, 0.3333, 0.2496], ["H", 0.3333, 1.0, 0.2726], ["H", 0.1667, 0.1667, 0.2726], ["H", 0.3333, 0.5, 0.2726], ["H", 0.5, 0.8333, 0.2726], ["H", 0.6667, 0.6667, 0.2726], ["H", 0.6667, 0.1667, 0.2726], ["H", 0.8333, 0.5, 0.2726], ["H", 0.0, 0.8333, 0.2726], ["H", 1.0, 0.3333, 0.2726], ["O", 0.8639, 0.0237, 0.8215], ["Hf", 0.0924, 0.0948, 0.8766], ["O", 0.1315, 0.9513, 0.7691], ["Be", 0.7311, 0.4173, 0.7677], ["Be", 0.9161, 0.1838, 0.8327], ["O", 0.4938, 0.3773, 0.9024], ["O", 0.2969, 0.3118, 0.8677], ["O", 0.4001, 0.7207, 0.8198], ["O", 0.8544, 0.9273, 0.8761], ["O", 0.8425, 0.5281, 0.911], ["Hf", 0.8397, 0.8984, 0.9263], ["Be", 0.995, 0.211, 0.6862], ["O", 0.5568, 0.0083, 0.6752], ["O", 0.8567, 0.2059, 0.6718], ["Hf", 0.3831, 0.0201, 0.6938], ["Be", 0.2036, 0.3615, 0.8482], ["Hf", 0.7047, 0.1864, 0.7987], ["O", 0.3914, 0.1396, 0.8184], ["Hf", 0.6673, 0.903, 0.7557], ["O", 0.9128, 0.4343, 0.8542], ["O", 0.8779, 0.9872, 0.7592], ["O", 0.6112, 0.8712, 0.8489], ["O", 0.8922, 0.2109, 0.9567], ["O", 0.9712, 0.2543, 0.7199], ["Hf", 0.0831, 0.5494, 0.8784], ["Hf", 0.4441, 0.2419, 0.8583], ["Be", 0.541, 0.857, 0.8177], ["O", 0.8241, 0.673, 0.8535], ["O", 0.0142, 0.0219, 0.9588], ["O", 0.7995, 0.424, 0.8004], ["Hf", 0.8683, 0.5463, 0.7027], ["Hf", 0.7485, 0.5984, 0.8101], ["Hf", 0.2093, 0.696, 0.7121], ["O", 0.838, 0.692, 0.6791], ["Hf", 0.5047, 0.6268, 0.7074], ["Be", 0.2401, 0.0008, 0.8344], ["O", 0.1794, 0.8346, 0.8398], ["Be", 0.2399, 0.3069, 0.788], ["O", 0.698, 0.7368, 0.7311], ["O", 0.1038, 0.152, 0.7832], ["O", 0.0197, 0.8971, 0.7173], ["Be", 0.2482, 0.4391, 0.6894], ["O", 0.9889, 0.0506, 0.6785], ["O", 0.1985, 0.997, 0.671], ["Be", 0.5606, 0.8764, 0.9364], ["O", 0.7064, 0.748, 0.7914], ["O", 0.7546, 0.1719, 0.8414], ["Hf", 0.8458, 0.8672, 0.7011], ["O", 0.6419, 0.7996, 0.6751], ["O", 0.3062, 0.6203, 0.9587], ["O", 0.5121, 0.3472, 0.7225], ["O", 0.7142, 0.9785, 0.925], ["O", 0.5806, 0.2527, 0.7746], ["O", 0.2643, 0.4101, 0.8158], ["O", 0.5884, 0.4483, 0.8368], ["Be", 0.9344, 0.4419, 0.8175], ["O", 0.0836, 0.5864, 0.8116], ["Hf", 0.2435, 0.5668, 0.7968], ["O", 0.7763, 0.3807, 0.7343], ["Be", 0.1272, 0.0377, 0.698], ["Be", 0.1082, 0.8561, 0.7397], ["O", 0.1394, 0.3217, 0.6722], ["Be", 0.7737, 0.2801, 0.8682], ["O", 0.2415, 0.5383, 0.8619], ["Be", 0.4555, 0.6076, 0.9478], ["O", 0.6912, 0.5327, 0.767], ["O", 0.2865, 0.8185, 0.6728], ["O", 0.0881, 0.466, 0.9165], ["Be", 0.0776, 0.7299, 0.8168], ["O", 0.6995, 0.3355, 0.9603], ["Be", 0.5745, 0.2656, 0.7376], ["O", 0.4748, 0.4869, 0.9632], ["O", 0.6389, 0.3019, 0.8721], ["O", 0.7727, 0.7072, 0.9067], ["O", 0.013, 0.55, 0.9617], ["O", 0.3459, 0.4904, 0.9179], ["O", 0.207, 0.1323, 0.9171], ["O", 0.264, 0.8886, 0.7274], ["Be", 0.1996, 0.1091, 0.7585], ["O", 0.8487, 0.7248, 0.9589], ["O", 0.704, 0.3787, 0.6779], ["Hf", 0.979, 0.2111, 0.7628], ["Be", 0.3056, 0.5016, 0.7465], ["Hf", 0.7533, 0.1922, 0.7101], ["Be", 0.405, 0.4524, 0.8877], ["Be", 0.2088, 0.4674, 0.9363], ["O", 0.3192, 0.6011, 0.682], ["O", 0.3207, 0.1567, 0.9644], ["O", 0.2944, 0.0485, 0.8709], ["O", 0.1827, 0.3887, 0.7662], ["O", 0.039, 0.8844, 0.8897], ["O", 0.2271, 0.1459, 0.723], ["Hf", 0.6853, 0.515, 0.8795], ["Be", 0.3563, 0.2983, 0.7308], ["O", 0.4614, 0.9228, 0.957], ["O", 0.9328, 0.291, 0.8016], ["O", 0.9546, 0.7417, 0.8028], ["O", 0.5, 0.81, 0.7209], ["O", 0.345, 0.265, 0.7703], ["Hf", 0.8672, 0.3857, 0.9369], ["Be", 0.8383, 0.6476, 0.9298], ["O", 0.1698, 0.3213, 0.9569], ["O", 0.5259, 0.4968, 0.6759], ["O", 0.0473, 0.2406, 0.8546], ["O", 0.5945, 0.7653, 0.9558], ["Be", 0.7722, 0.9441, 0.8492], ["Be", 0.0232, 0.1791, 0.9464], ["Be", 0.4374, 0.2228, 0.7881], ["O", 0.4727, 0.5939, 0.7558], ["O", 0.4409, 0.2077, 0.6726], ["Be", 0.1826, 0.0331, 0.9464], ["O", 0.1051, 0.0219, 0.8336], ["O", 0.1855, 0.8807, 0.9563], ["O", 0.5897, 0.9625, 0.7921], ["Be", 0.1703, 0.8739, 0.8755], ["O", 0.0282, 0.6737, 0.7305], ["O", 0.5284, 0.5936, 0.8745], ["Be", 0.5957, 0.9036, 0.693], ["Be", 0.8869, 0.7991, 0.876], ["Hf", 0.9744, 0.9408, 0.7969], ["O", 0.9686, 0.118, 0.9134], ["Hf", 0.3534, 0.313, 0.9366], ["Be", 0.6323, 0.6342, 0.7622], ["Hf", 0.2753, 0.7748, 0.9368], ["O", 0.2539, 0.6209, 0.7503], ["O", 0.4401, 0.7907, 0.9092], ["O", 0.5513, 0.1296, 0.7224], ["O", 0.1807, 0.7497, 0.8959], ["Be", 0.8296, 0.1339, 0.9167], ["Hf", 0.4448, 0.7078, 0.8682], ["O", 0.8141, 0.2503, 0.9015], ["Be", 0.5404, 0.3586, 0.6876], ["O", 0.0218, 0.5446, 0.6801], ["O", 0.7613, 0.14, 0.758], ["O", 0.3234, 0.429, 0.7175], ["O", 0.7404, 0.9947, 0.7124]]}, "structure_after_r2scan": {"lattice_angstrom": [[9.567, 5.524, 0.0], [-9.567, 5.524, 0.0], [0.0, 0.0, 44.195]], "sites_fractional": [["Ga", 0.0029, 0.5051, 0.6359], ["Ga", 0.1774, 0.8469, 0.6393], ["Ga", 0.0075, 0.0086, 0.6364], ["Ga", 0.1655, 0.3347, 0.6312], ["Ga", 0.3274, 0.6679, 0.6383], ["Ga", 0.3377, 0.1658, 0.6357], ["Ga", 0.5032, 0.5004, 0.6341], ["Ga", 0.6639, 0.829, 0.6331], ["Ga", 0.5093, 0.0008, 0.6329], ["Ga", 0.6679, 0.3369, 0.6356], ["Ga", 0.8345, 0.6718, 0.6357], ["Ga", 0.8344, 0.1715, 0.6311], ["N", 0.1662, 0.6698, 0.6214], ["N", 0.3422, 0.0023, 0.62], ["N", 0.1718, 0.1692, 0.6202], ["N", 0.3361, 0.5046, 0.6211], ["N", 0.4967, 0.8277, 0.6205], ["N", 0.504, 0.3372, 0.6192], ["N", 0.6695, 0.6672, 0.6197], ["N", 0.8337, 0.9999, 0.6207], ["N", 0.6683, 0.1725, 0.6193], ["N", 0.8365, 0.5055, 0.6216], ["N", 0.0031, 0.8378, 0.6225], ["N", 0.0012, 0.3406, 0.6185], ["Ga", 0.1669, 0.6674, 0.5773], ["Ga", 0.3337, 0.9998, 0.5765], ["Ga", 0.1678, 0.1662, 0.5761], ["Ga", 0.3346, 0.5019, 0.5766], ["Ga", 0.4983, 0.8316, 0.5762], ["Ga", 0.5006, 0.3336, 0.5761], ["Ga", 0.6674, 0.6661, 0.5758], ["Ga", 0.8338, 0.9994, 0.5762], ["Ga", 0.6661, 0.168, 0.5755], ["Ga", 0.834, 0.5008, 0.5769], ["Ga", 0.0011, 0.8338, 0.5775], ["Ga", 0.0003, 0.3356, 0.5752], ["N", 0.0, 0.5, 0.5616], ["N", 0.1667, 0.8333, 0.5616], ["N", 0.0, 0.0, 0.5616], ["N", 0.1667, 0.3333, 0.5616], ["N", 0.3333, 0.6667, 0.5616], ["N", 0.3333, 0.1667, 0.5616], ["N", 0.5, 0.5, 0.5616], ["N", 0.6667, 0.8333, 0.5616], ["N", 0.5, 0.0, 0.5616], ["N", 0.6667, 0.3333, 0.5616], ["N", 0.8333, 0.6667, 0.5616], ["N", 0.8333, 0.1667, 0.5616], ["Ga", 0.0, 0.5, 0.5173], ["Ga", 0.1667, 0.8333, 0.5173], ["Ga", 0.0, 0.0, 0.5173], ["Ga", 0.1667, 0.3333, 0.5173], ["Ga", 0.3333, 0.6667, 0.5173], ["Ga", 0.3333, 0.1667, 0.5173], ["Ga", 0.5, 0.5, 0.5173], ["Ga", 0.6667, 0.8333, 0.5173], ["Ga", 0.5, 0.0, 0.5173], ["Ga", 0.6667, 0.3333, 0.5173], ["Ga", 0.8333, 0.6667, 0.5173], ["Ga", 0.8333, 0.1667, 0.5173], ["N", 0.1667, 0.6667, 0.5028], ["N", 0.3333, 1.0, 0.5028], ["N", 0.1667, 0.1667, 0.5028], ["N", 0.3333, 0.5, 0.5028], ["N", 0.5, 0.8333, 0.5028], ["N", 0.5, 0.3333, 0.5028], ["N", 0.6667, 0.6667, 0.5028], ["N", 0.8333, 1.0, 0.5028], ["N", 0.6667, 0.1667, 0.5028], ["N", 0.8333, 0.5, 0.5028], ["N", 0.0, 0.8333, 0.5028], ["N", 1.0, 0.3333, 0.5028], ["Ga", 0.1667, 0.6667, 0.4586], ["Ga", 0.3333, 1.0, 0.4586], ["Ga", 0.1667, 0.1667, 0.4586], ["Ga", 0.3333, 0.5, 0.4586], ["Ga", 0.5, 0.8333, 0.4586], ["Ga", 0.5, 0.3333, 0.4586], ["Ga", 0.6667, 0.6667, 0.4586], ["Ga", 0.8333, 1.0, 0.4586], ["Ga", 0.6667, 0.1667, 0.4586], ["Ga", 0.8333, 0.5, 0.4586], ["Ga", 0.0, 0.8333, 0.4586], ["Ga", 1.0, 0.3333, 0.4586], ["N", 0.0, 0.5, 0.4441], ["N", 0.1667, 0.8333, 0.4441], ["N", 0.0, 0.0, 0.4441], ["N", 0.1667, 0.3333, 0.4441], ["N", 0.3333, 0.6667, 0.4441], ["N", 0.3333, 0.1667, 0.4441], ["N", 0.5, 0.5, 0.4441], ["N", 0.6667, 0.8333, 0.4441], ["N", 0.5, 0.0, 0.4441], ["N", 0.6667, 0.3333, 0.4441], ["N", 0.8333, 0.6667, 0.4441], ["N", 0.8333, 0.1667, 0.4441], ["Ga", 0.0, 0.5, 0.3998], ["Ga", 0.1667, 0.8333, 0.3998], ["Ga", 0.0, 0.0, 0.3998], ["Ga", 0.1667, 0.3333, 0.3998], ["Ga", 0.3333, 0.6667, 0.3998], ["Ga", 0.3333, 0.1667, 0.3998], ["Ga", 0.5, 0.5, 0.3998], ["Ga", 0.6667, 0.8333, 0.3998], ["Ga", 0.5, 0.0, 0.3998], ["Ga", 0.6667, 0.3333, 0.3998], ["Ga", 0.8333, 0.6667, 0.3998], ["Ga", 0.8333, 0.1667, 0.3998], ["N", 0.1667, 0.6667, 0.3853], ["N", 0.3333, 1.0, 0.3853], ["N", 0.1667, 0.1667, 0.3853], ["N", 0.3333, 0.5, 0.3853], ["N", 0.5, 0.8333, 0.3853], ["N", 0.5, 0.3333, 0.3853], ["N", 0.6667, 0.6667, 0.3853], ["N", 0.8333, 1.0, 0.3853], ["N", 0.6667, 0.1667, 0.3853], ["N", 0.8333, 0.5, 0.3853], ["N", 0.0, 0.8333, 0.3853], ["N", 1.0, 0.3333, 0.3853], ["H", 0.3333, 1.0, 0.3622], ["H", 0.1667, 0.1667, 0.3622], ["H", 0.3333, 0.5, 0.3622], ["H", 0.5, 0.8333, 0.3622], ["H", 0.6667, 0.6667, 0.3622], ["H", 0.6667, 0.1667, 0.3622], ["H", 0.8333, 0.5, 0.3622], ["H", 0.0, 0.8333, 0.3622], ["H", 1.0, 0.3333, 0.3622], ["Ga", 0.0021, 0.5091, 0.001], ["Ga", 0.1652, 0.8391, 0.9991], ["Ga", 0.9901, 0.9954, 0.0006], ["Ga", 0.1629, 0.3293, 0.0003], ["Ga", 0.3277, 0.6561, 0.0018], ["Ga", 0.3345, 0.1632, 0.0043], ["Ga", 0.4994, 0.4948, 0.003], ["Ga", 0.6543, 0.8198, 0.9978], ["Ga", 0.4903, 0.9851, 0.9969], ["Ga", 0.6673, 0.3312, 0.9999], ["Ga", 0.8339, 0.6681, 0.9979], ["Ga", 0.8331, 0.1687, 0.9984], ["N", 0.1705, 0.6743, 0.0145], ["N", 0.3342, 0.9954, 0.0151], ["N", 0.1618, 0.1623, 0.0146], ["N", 0.3288, 0.4922, 0.0159], ["N", 0.4948, 0.8241, 0.0143], ["N", 0.5021, 0.3305, 0.0158], ["N", 0.6663, 0.6643, 0.0143], ["N", 0.8207, 0.9942, 0.0134], ["N", 0.6597, 0.1566, 0.0123], ["N", 0.832, 0.5025, 0.0148], ["N", 0.9993, 0.8341, 0.0142], ["N", 0.0002, 0.3369, 0.0144], ["Ga", 0.1674, 0.6683, 0.0588], ["Ga", 0.334, 0.9982, 0.059], ["Ga", 0.1653, 0.1663, 0.059], ["Ga", 0.3322, 0.4988, 0.0595], ["Ga", 0.5003, 0.833, 0.0584], ["Ga", 0.5014, 0.3335, 0.0596], ["Ga", 0.6679, 0.6676, 0.0585], ["Ga", 0.8305, 0.9991, 0.058], ["Ga", 0.6653, 0.1645, 0.0575], ["Ga", 0.833, 0.501, 0.0585], ["Ga", 1.0, 0.8331, 0.0585], ["Ga", 1.0, 0.3339, 0.0586], ["N", 0.0, 0.5, 0.0732], ["N", 0.1667, 0.8333, 0.0732], ["N", 0.0, 0.0, 0.0732], ["N", 0.1667, 0.3333, 0.0732], ["N", 0.3333, 0.6667, 0.0732], ["N", 0.3333, 0.1667, 0.0732], ["N", 0.5, 0.5, 0.0732], ["N", 0.6667, 0.8333, 0.0732], ["N", 0.5, 0.0, 0.0732], ["N", 0.6667, 0.3333, 0.0732], ["N", 0.8333, 0.6667, 0.0732], ["N", 0.8333, 0.1667, 0.0732], ["Ga", 0.0, 0.5, 0.1175], ["Ga", 0.1667, 0.8333, 0.1175], ["Ga", 0.0, 0.0, 0.1175], ["Ga", 0.1667, 0.3333, 0.1175], ["Ga", 0.3333, 0.6667, 0.1175], ["Ga", 0.3333, 0.1667, 0.1175], ["Ga", 0.5, 0.5, 0.1175], ["Ga", 0.6667, 0.8333, 0.1175], ["Ga", 0.5, 0.0, 0.1175], ["Ga", 0.6667, 0.3333, 0.1175], ["Ga", 0.8333, 0.6667, 0.1175], ["Ga", 0.8333, 0.1667, 0.1175], ["N", 0.1667, 0.6667, 0.132], ["N", 0.3333, 1.0, 0.132], ["N", 0.1667, 0.1667, 0.132], ["N", 0.3333, 0.5, 0.132], ["N", 0.5, 0.8333, 0.132], ["N", 0.5, 0.3333, 0.132], ["N", 0.6667, 0.6667, 0.132], ["N", 0.8333, 1.0, 0.132], ["N", 0.6667, 0.1667, 0.132], ["N", 0.8333, 0.5, 0.132], ["N", 0.0, 0.8333, 0.132], ["N", 1.0, 0.3333, 0.132], ["Ga", 0.1667, 0.6667, 0.1763], ["Ga", 0.3333, 1.0, 0.1763], ["Ga", 0.1667, 0.1667, 0.1763], ["Ga", 0.3333, 0.5, 0.1763], ["Ga", 0.5, 0.8333, 0.1763], ["Ga", 0.5, 0.3333, 0.1763], ["Ga", 0.6667, 0.6667, 0.1763], ["Ga", 0.8333, 1.0, 0.1763], ["Ga", 0.6667, 0.1667, 0.1763], ["Ga", 0.8333, 0.5, 0.1763], ["Ga", 0.0, 0.8333, 0.1763], ["Ga", 1.0, 0.3333, 0.1763], ["N", 0.0, 0.5, 0.1908], ["N", 0.1667, 0.8333, 0.1908], ["N", 0.0, 0.0, 0.1908], ["N", 0.1667, 0.3333, 0.1908], ["N", 0.3333, 0.6667, 0.1908], ["N", 0.3333, 0.1667, 0.1908], ["N", 0.5, 0.5, 0.1908], ["N", 0.6667, 0.8333, 0.1908], ["N", 0.5, 0.0, 0.1908], ["N", 0.6667, 0.3333, 0.1908], ["N", 0.8333, 0.6667, 0.1908], ["N", 0.8333, 0.1667, 0.1908], ["Ga", 0.0, 0.5, 0.2351], ["Ga", 0.1667, 0.8333, 0.2351], ["Ga", 0.0, 0.0, 0.2351], ["Ga", 0.1667, 0.3333, 0.2351], ["Ga", 0.3333, 0.6667, 0.2351], ["Ga", 0.3333, 0.1667, 0.2351], ["Ga", 0.5, 0.5, 0.2351], ["Ga", 0.6667, 0.8333, 0.2351], ["Ga", 0.5, 0.0, 0.2351], ["Ga", 0.6667, 0.3333, 0.2351], ["Ga", 0.8333, 0.6667, 0.2351], ["Ga", 0.8333, 0.1667, 0.2351], ["N", 0.1667, 0.6667, 0.2496], ["N", 0.3333, 1.0, 0.2496], ["N", 0.1667, 0.1667, 0.2496], ["N", 0.3333, 0.5, 0.2496], ["N", 0.5, 0.8333, 0.2496], ["N", 0.5, 0.3333, 0.2496], ["N", 0.6667, 0.6667, 0.2496], ["N", 0.8333, 1.0, 0.2496], ["N", 0.6667, 0.1667, 0.2496], ["N", 0.8333, 0.5, 0.2496], ["N", 0.0, 0.8333, 0.2496], ["N", 1.0, 0.3333, 0.2496], ["H", 0.3333, 1.0, 0.2726], ["H", 0.1667, 0.1667, 0.2726], ["H", 0.3333, 0.5, 0.2726], ["H", 0.5, 0.8333, 0.2726], ["H", 0.6667, 0.6667, 0.2726], ["H", 0.6667, 0.1667, 0.2726], ["H", 0.8333, 0.5, 0.2726], ["H", 0.0, 0.8333, 0.2726], ["H", 1.0, 0.3333, 0.2726], ["O", 0.8478, 0.0137, 0.8194], ["Hf", 0.0784, 0.0775, 0.8765], ["O", 0.1197, 0.9411, 0.7687], ["Be", 0.7222, 0.4115, 0.7667], ["Be", 0.9023, 0.1729, 0.8316], ["O", 0.4802, 0.3662, 0.9014], ["O", 0.2811, 0.2975, 0.8678], ["O", 0.3886, 0.7088, 0.8188], ["O", 0.8404, 0.9175, 0.8749], ["O", 0.8426, 0.5249, 0.9095], ["Hf", 0.8138, 0.8857, 0.927], ["Be", 0.987, 0.2075, 0.6862], ["O", 0.5481, 0.0043, 0.6749], ["O", 0.85, 0.2033, 0.6715], ["Hf", 0.3735, 0.0149, 0.6937], ["Be", 0.186, 0.3404, 0.8474], ["Hf", 0.6918, 0.1766, 0.7982], ["O", 0.3772, 0.1286, 0.8183], ["Hf", 0.6529, 0.8985, 0.7548], ["O", 0.8999, 0.4273, 0.8527], ["O", 0.8658, 0.9751, 0.7559], ["O", 0.5975, 0.8613, 0.8485], ["O", 0.8862, 0.2162, 0.9579], ["O", 0.9615, 0.2479, 0.7198], ["Hf", 0.0684, 0.5403, 0.8776], ["Hf", 0.432, 0.2306, 0.8583], ["Be", 0.5275, 0.8467, 0.8173], ["O", 0.8074, 0.6623, 0.8529], ["O", 0.9596, 0.0106, 0.9601], ["O", 0.7884, 0.4163, 0.7994], ["Hf", 0.8612, 0.5431, 0.7028], ["Hf", 0.7357, 0.5871, 0.8095], ["Hf", 0.2037, 0.6916, 0.7124], ["O", 0.8304, 0.6884, 0.6795], ["Hf", 0.4962, 0.6202, 0.7073], ["Be", 0.2255, 0.9905, 0.8341], ["O", 0.1671, 0.8242, 0.839], ["Be", 0.2255, 0.2944, 0.7874], ["O", 0.6861, 0.7307, 0.7313], ["O", 0.0894, 0.1396, 0.7821], ["O", 0.0138, 0.8896, 0.7164], ["Be", 0.2402, 0.4344, 0.6893], ["O", 0.9814, 0.0464, 0.6787], ["O", 0.1909, 0.9931, 0.6703], ["Be", 0.5449, 0.871, 0.935], ["O", 0.6975, 0.7393, 0.7915], ["O", 0.7433, 0.1629, 0.841], ["Hf", 0.8392, 0.869, 0.7033], ["O", 0.6357, 0.7964, 0.6752], ["O", 0.305, 0.6076, 0.9591], ["O", 0.5006, 0.3376, 0.7224], ["O", 0.6947, 0.9751, 0.9215], ["O", 0.5674, 0.2427, 0.7745], ["O", 0.2488, 0.3946, 0.8156], ["O", 0.5748, 0.4335, 0.8366], ["Be", 0.9231, 0.4332, 0.8162], ["O", 0.0715, 0.5774, 0.8103], ["Hf", 0.2301, 0.5535, 0.7967], ["O", 0.7695, 0.3754, 0.7343], ["Be", 0.1186, 0.0307, 0.6976], ["Be", 0.1, 0.8482, 0.7393], ["O", 0.1314, 0.3173, 0.672], ["Be", 0.7646, 0.2751, 0.867], ["O", 0.226, 0.5305, 0.8607], ["Be", 0.4516, 0.6021, 0.9477], ["O", 0.6817, 0.5265, 0.7658], ["O", 0.2792, 0.8142, 0.6727], ["O", 0.0888, 0.4689, 0.9165], ["Be", 0.0662, 0.72, 0.8158], ["O", 0.7022, 0.3422, 0.9598], ["Be", 0.5579, 0.2534, 0.7381], ["O", 0.4697, 0.4802, 0.9622], ["O", 0.6272, 0.2902, 0.8722], ["O", 0.7584, 0.696, 0.9064], ["O", 0.0216, 0.5574, 0.9607], ["O", 0.3332, 0.4764, 0.9168], ["O", 0.1971, 0.1131, 0.9189], ["O", 0.2568, 0.883, 0.7275], ["Be", 0.1871, 0.0989, 0.7581], ["O", 0.8442, 0.716, 0.9579], ["O", 0.6986, 0.3716, 0.6781], ["Hf", 0.9673, 0.2029, 0.7624], ["Be", 0.2966, 0.4937, 0.7465], ["Hf", 0.7443, 0.1903, 0.7095], ["Be", 0.3908, 0.4401, 0.8867], ["Be", 0.2021, 0.4553, 0.9359], ["O", 0.3122, 0.5959, 0.6815], ["O", 0.3417, 0.1558, 0.963], ["O", 0.2763, 0.0372, 0.8706], ["O", 0.1718, 0.3785, 0.7656], ["O", 0.0238, 0.8693, 0.888], ["O", 0.218, 0.1378, 0.7227], ["Hf", 0.6742, 0.5035, 0.8791], ["Be", 0.3453, 0.2906, 0.7307], ["O", 0.4452, 0.9061, 0.9569], ["O", 0.9218, 0.2834, 0.8012], ["O", 0.9418, 0.7308, 0.8024], ["O", 0.4891, 0.8044, 0.7204], ["O", 0.3325, 0.255, 0.7702], ["Hf", 0.8673, 0.3826, 0.9368], ["Be", 0.8335, 0.642, 0.9284], ["O", 0.1588, 0.3088, 0.9563], ["O", 0.5202, 0.4915, 0.676], ["O", 0.0314, 0.2229, 0.8537], ["O", 0.5983, 0.7667, 0.9545], ["Be", 0.7588, 0.9337, 0.8477], ["Be", 0.9986, 0.1658, 0.9465], ["Be", 0.4248, 0.2136, 0.7884], ["O", 0.4627, 0.5861, 0.7556], ["O", 0.4342, 0.2032, 0.6722], ["Be", 0.2248, 0.0285, 0.9438], ["O", 0.0896, 0.0102, 0.8327], ["O", 0.1853, 0.8755, 0.9556], ["O", 0.5757, 0.9533, 0.7919], ["Be", 0.1554, 0.8606, 0.8747], ["O", 0.0215, 0.6679, 0.7305], ["O", 0.512, 0.581, 0.8732], ["Be", 0.5867, 0.8989, 0.6926], ["Be", 0.8691, 0.7874, 0.876], ["Hf", 0.9591, 0.9279, 0.7959], ["O", 0.9543, 0.1096, 0.9124], ["Hf", 0.3415, 0.3034, 0.9358], ["Be", 0.6229, 0.6294, 0.7621], ["Hf", 0.2529, 0.747, 0.9366], ["O", 0.2433, 0.6106, 0.7501], ["O", 0.4226, 0.7723, 0.9094], ["O", 0.5412, 0.1223, 0.7223], ["O", 0.1683, 0.7399, 0.8954], ["Be", 0.8152, 0.1214, 0.9105], ["Hf", 0.4305, 0.6963, 0.8673], ["O", 0.8141, 0.2525, 0.9003], ["Be", 0.532, 0.3522, 0.6877], ["O", 0.0138, 0.5423, 0.6795], ["O", 0.75, 0.1317, 0.7579], ["O", 0.3143, 0.4222, 0.7172], ["O", 0.7279, 0.9914, 0.7119]]}, "definitions": "The barrier for holes is the channel's valence edge less the insulator's, and that for electrons is the insulator's conduction edge less the channel's. By our own rule, the glass's valence edge passes over one filled level for every 20 anions, which in oxides usually puts it 0.2 to 0.7 eV under the highest, and with nitrogen can put it further. Its conduction edge passes over up to as many empty levels that are spread over fewer than ten atoms.", "run_times": ["r²SCAN and HSE06 on the channel's crystal (4 atoms): 11 s on 16 vCPUs (Intel Xeon).", "melt, quench and vibrations of the glass with PET-MAD, 6 runs (120 atoms): 1,316 to 4,186 s each on 4 vCPUs (AMD EPYC, Intel Xeon).", "r²SCAN relaxation of the glass in the DFT code, 6 runs (120 atoms): 196 to 1,055 s each on 16 vCPUs (AMD EPYC, Intel Xeon).", "levels of the glass in the DFT code, once with HSE06 and twice with dielectric-dependent PBE0, 6 runs (120 atoms): 458 to 954 s each on 16 vCPUs (AMD EPYC, Intel Xeon).", "melt and quench of the insulator on the channel with PET-MAD, 10 runs (304 atoms): 1,325 to 2,072 s each on 16 vCPUs (AMD EPYC, Intel Xeon).", "r²SCAN relaxation of the stack in the DFT code, 10 runs (394 atoms): 424 to 914 s each on 16 vCPUs (AMD EPYC, Intel Xeon)."]}